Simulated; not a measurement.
{"formula": "C24H32CuN4O6", "space_group": "P-1", "property": "relaxed structure and formation energy", "method": {"name": "r²SCAN+rVV10", "program": "dft", "known_error": "On molecular and organic crystals with hydrogen in our tests, none with a Hubbard U, it put 14 formation energies 0.1 eV per atom below their measured enthalpies, and made volumes 5% too small, on average. Its competing phases and elements may have used one too. Put on one zero, their energies agreed within 0.13 meV per atom in nine of ten, but about one magnetic run in fifty ended in another state."}, "notes": ["The hull is built from a list of measured and predicted phases of these elements, in the same method. Most of those were relaxed by a learned potential and then loosely by DFT, which in a few left the potential's cell as it was.", "In our tests the cohesive energies of 22 transition metals missed by 0.4 eV per atom on average, and a compound carries its elements' errors in proportion.", "The formation energy leaves out zero-point energy, which matters with so much hydrogen, and in our tests those of compounds rich in N–H bonds lay 0.06 to 0.19 eV per atom below their measured enthalpies.", "An organic compound can lie far above the hull and still keep, since its bonds change only over high barriers.", "The groups are judged by their atoms' distances, and leave out bonds to metals.", "A label such as N1 counts that element's sites, in the structure's order.", "The formation energy is relative to N₂ molecules, H₂ molecules, fcc Cu, graphite and O₂ molecules.", "Our list of phases has no other structure of this formula, so none was compared.", "r²SCAN binds monovalent Cu in oxides too weakly against divalent Cu and the metal, by about 0.1 eV for each Cu atom in our test against measurement. So it makes Cu₂O unstable against CuO and Cu, though the real one is stable.", "Without a U, the gap in r²SCAN+rVV10 of a compound with moments on an open d shell can be several times too narrow.", "r²SCAN+rVV10 can choose the wrong magnetic order, or give one to a crystal that really has none."], "caution": "Some of these results are doubtful; see the notes after them.", "values": {"formation_energy_eV_per_atom": -0.29, "energy_above_hull_meV_per_atom": 126, "cohesive_energy_eV_per_atom": 4.77, "band_gap_eV": 1.88, "gap_is_direct": false, "least_direct_gap_eV": 2.26, "density_g_per_cm3": 1.51, "volume_Å3_per_atom": 8.78, "magnetic_order": "ferromagnetic", "kind_of_order_is_decided_in_this_method": false, "net_moment_μB_per_formula_unit": 1.0, "covalent_groups_of_non_metals_per_formula_unit": {"C7H6N2": 2, "C10H16O4": 1, "H2O": 2}, "dimensions_of_bonding": 1, "is_polar": false, "nearest_neighbours_Å": {"H–O": 0.98, "N–H": 1.04, "H–C": 1.08, "C–O": 1.25, "N–C": 1.32, "N–Cu": 1.96}, "neighbours": {"N1": "2 C at 1.32 and 1.39 Å (106° apart) and 1 Cu at 1.96 Å", "N2": "1 H at 1.04 Å and 2 C at 1.34 and 1.38 Å (C–N–C 107°)", "H1, H2, H3, H4, H5, H6, H8, H9, H11, H12, H13, H14 and H15": "1 C at 1.08 to 1.10 Å", "H7": "1 N at 1.04 Å, facing 1 O at 1.72 Å (N–H···O 159°)", "H10": "1 O at 0.98 Å, facing 1 O at 1.81 Å (O–H···O 175°)", "H16": "1 O at 0.98 Å, facing 1 O at 1.74 Å (O–H···O 173°)", "Cu": "2 N at 1.96 Å and 4 O (2 at 1.98 and 2 at 2.60 Å)", "C1, C4, C7 and C9": "2 H at 1.09 to 1.10 Å (106 to 109° apart) and 2 C at 1.51 to 1.54 Å (C–C–C 111 to 114°)", "C2 and C5": "1 N at 1.38 to 1.39 Å and 2 C at 1.39 to 1.41 Å", "C3": "2 O at 1.25 and 1.29 Å (122° apart) and 1 C at 1.51 Å", "C6, C10, C11 and C12": "1 H at 1.08 Å and 2 C at 1.39 to 1.41 Å (C–C–C 117 to 122°)", "C8": "1 H at 1.08 Å and 2 N at 1.32 and 1.34 Å (N–C–N 112°)", "O1": "1 C at 1.25 Å and 1 Cu at 2.60 Å (C–O–Cu 77°)", "O2": "1 C at 1.29 Å and 1 Cu at 1.98 Å (C–O–Cu 105°)", "O3": "2 H at 0.98 Å (107° apart)"}, "shortest_distances_of_other_pairs_Å": {"Cu–C": 2.62}, "lowest_mixture_of_other_formulas": [{"formula": "NH3·H2O", "space_group": "Pbca", "share_of_atoms": 0.418, "formation_energy_eV_per_atom": -0.675}, {"formula": "C", "share_of_atoms": 0.328}, {"formula": "CH4", "space_group": "I-43m", "share_of_atoms": 0.149, "formation_energy_eV_per_atom": -0.258, "structure_is_from": "the Materials Project"}, {"formula": "H2O", "space_group": "R-3", "share_of_atoms": 0.09, "formation_energy_eV_per_atom": -1.067, "structure_is_from": "the Materials Project"}, {"formula": "Cu", "share_of_atoms": 0.015}], "energy_above_that_mixture_meV_per_atom": 126}, "structure": {"cell": {"a": 6.704, "b": 8.859, "c": 10.928, "alpha": 76.66, "beta": 75.77, "gamma": 71.54}, "sites": [["N", "2i", 0.0175, 0.7699, 0.0504], ["N", "2i", 0.1687, 0.5103, 0.112], ["H", "2i", 0.0103, 0.7174, 0.3305], ["H", "2i", 0.091, 0.745, 0.4628], ["H", "2i", 0.0723, 0.939, 0.573], ["H", "2i", 0.0861, 0.6946, 0.7356], ["H", "2i", 0.1493, 0.4143, 0.3912], ["H", "2i", 0.2292, 0.4414, 0.5247], ["H", "2i", 0.2795, 0.3996, 0.1291], ["H", "2i", 0.2983, 0.1152, 0.4531], ["H", "2i", 0.3285, 0.864, 0.6165], ["H", "2i", 0.296, 0.1277, 0.2019], ["H", "2i", 0.3538, 0.6699, 0.002], ["H", "2i", 0.3629, 0.134, 0.5948], ["H", "2i", 0.3474, 0.7082, 0.253], ["H", "2i", 0.4413, 0.1105, 0.8795], ["H", "2i", 0.4828, 0.5802, 0.6766], ["H", "2i", 0.5305, 0.1368, 0.19], ["Cu", "1a", 0, 0, 0], ["C", "2i", 0.0442, 0.2707, 0.5681], ["C", "2i", 0.0475, 0.4649, 0.8408], ["C", "2i", 0.0739, 0.9708, 0.7586], ["C", "2i", 0.0951, 0.4256, 0.4928], ["C", "2i", 0.143, 0.3004, 0.8807], ["C", "2i", 0.1646, 0.5694, 0.7669], ["C", "2i", 0.1811, 0.963, 0.6208], ["C", "2i", 0.1988, 0.6527, 0.0482], ["C", "2i", 0.235, 0.122, 0.5547], ["C", "2i", 0.3638, 0.2362, 0.8487], ["C", "2i", 0.3839, 0.504, 0.7345], ["C", "2i", 0.4813, 0.34, 0.7748], ["O", "2i", 0.1233, 0.0052, 0.2062], ["O", "2i", 0.1966, 0.9582, 0.8366], ["O", "2i", 0.3809, 0.2016, 0.196]], "relaxed_in": "r²SCAN+rVV10", "before_relaxation": {"source": "a measured one from the Crystallography Open Database", "space_group": "P-1", "cell": {"a": 6.85, "b": 9.071, "c": 11.208, "alpha": 74.68, "beta": 74.46, "gamma": 71.13}, "sites": [["N", "2i", 0.0221, 0.7705, 0.0564], ["N", "2i", 0.168, 0.5145, 0.1119], ["H", "2i", 0.016, 0.717, 0.344], ["H", "2i", 0.063, 0.742, 0.46], ["H", "2i", 0.073, 0.963, 0.587], ["H", "2i", 0.102, 0.675, 0.751], ["H", "2i", 0.147, 0.416, 0.411], ["H", "2i", 0.205, 0.441, 0.526], ["H", "2i", 0.248, 0.44, 0.118], ["H", "2i", 0.283, 0.121, 0.479], ["H", "2i", 0.294, 0.889, 0.62], ["H", "2i", 0.316, 0.139, 0.19], ["H", "2i", 0.33, 0.675, 0.014], ["H", "2i", 0.334, 0.141, 0.602], ["H", "2i", 0.386, 0.697, 0.252], ["H", "2i", 0.408, 0.139, 0.864], ["H", "2i", 0.445, 0.571, 0.707], ["H", "2i", 0.489, 0.155, 0.183], ["Cu", "1a", 0, 0, 0], ["C", "2i", 0.0377, 0.2742, 0.5683], ["C", "2i", 0.0431, 0.4636, 0.8418], ["C", "2i", 0.0659, 0.9753, 0.7644], ["C", "2i", 0.092, 0.4273, 0.4951], ["C", "2i", 0.1351, 0.3022, 0.8772], ["C", "2i", 0.1594, 0.5687, 0.7719], ["C", "2i", 0.1647, 0.9731, 0.6286], ["C", "2i", 0.1974, 0.6563, 0.0528], ["C", "2i", 0.2227, 0.1278, 0.5611], ["C", "2i", 0.3512, 0.241, 0.8447], ["C", "2i", 0.3712, 0.506, 0.7396], ["C", "2i", 0.4654, 0.345, 0.775], ["O", "2i", 0.1253, 0.0074, 0.1956], ["O", "2i", 0.188, 0.9619, 0.8371], ["O", "2i", 0.3895, 0.2008, 0.1782]]}}, "measured": ["Measured at an unlisted temperature: a = 6.850 Å, b = 9.071 Å, c = 11.208 Å, α = 74.68°, β = 74.46° and γ = 71.13° (Acta Crystallographica C, 1999; COD 2008791). The relaxed volume is 5.5% smaller. In the measured cell, the relaxed fractional coordinates put every atom but H within 0.20 Å of its measured place, and every H within 0.38 Å. A measured place of H is often rough, above all where it was found with X-rays, which hardly see H and put it too near the atom that it is bonded to."], "notes_on_the_results": {"notes": ["DFT reaches this structure both by itself and after a learned potential has taken the relaxation's first steps. No distortion of lower symmetry was looked for, except any that an order of spins or orbitals brings, so the crystal may be unstable against one.", "Another state ties with parallel spins, which are shown by convention.", "The lowest orders that were compared lie within 1 meV per magnetic atom of each other, so in this method the crystal would order only below about 10 K, if at all, unless other pairs of spins couple more strongly.", "Its volume ends 6% smaller than in the measured structure from which it began. The calculation leaves out thermal and zero-point expansion.", "The strongest bonds, judged by their lengths, form chains and separate H₂O groups, and the shortest contact between those is H–O at 1.72 Å. Between atoms other than H it is O–O at 2.71 Å.", "The magnetic order is undecided, since the lowest states are too close to rank with confidence.", "The band gap runs from the top of the valence bands at the zone-boundary point k = (0, 0, 0.5) in the majority spin to the bottom of the conduction bands at the zone-boundary point k = (0.5, 0, 0) in the other. The least direct gap within one spin lies at the zone-boundary point k = (0, 0.5, 0). Here k is in the reciprocal axes of the conventional cell."]}, "run_times": {"relaxation_and_ground_state": ["The learned potential PET-MAD, first guess at the structure, which DFT may not use (67 atoms): 26 s on 4 vCPUs (Intel Xeon).", "r²SCAN+rVV10 single point, 17 runs: from 8 s (67 atoms, 18 k-points, light settings) to 61 s (134 atoms, 12 k-points, spin-polarised, light settings) on 16 vCPUs, summing to 5.8 min.", "r²SCAN+rVV10 relaxation, 7 runs (spin-polarised): from 19 s (67 atoms, 18 k-points, 2 steps) to 1.8 min (134 atoms, 48 k-points, 2 steps) on 16 vCPUs (AMD EPYC), summing to 7.7 min.", "r²SCAN+rVV10 single point with band energies, 2 runs (67 atoms, 96 k-points, spin-polarised): 70 s (bands at 74 k-points) and 81 s (bands at 98 k-points) on 16 vCPUs (AMD EPYC).", "Together these used 4.3 vCPU-hours."]}}